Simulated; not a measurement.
{"formula": "HfZrTiNi2Pd2As4", "space_group": "Pm", "property": "relaxed structure and formation energy", "method": {"name": "r²SCAN", "program": "dft", "known_error": "On compounds other than oxides and halides in our tests, it missed measured formation enthalpies by 0.06 eV per atom and volumes by 1.6% on average. Its competing phases and elements may have used any of our builds. Put on one zero, their energies agreed within 0.13 meV per atom in nine of ten, but about one magnetic run in fifty ended in another state."}, "notes": ["A learned potential took the relaxation's first steps, and DFT finished it. No distortion of lower symmetry was looked for, except any that an order of spins or orbitals brings, so the crystal may be unstable against one.", "The values with spin–orbit coupling rest on a further run, with no atom moved. All the others leave it out.", "The hull is built from a list of measured and predicted phases of these elements, in the same method. Most of those were relaxed by a learned potential and then loosely by DFT, which in a few left the potential's cell as it was.", "In our tests the cohesive energies of 22 transition metals missed by 0.4 eV per atom on average, and a compound carries its elements' errors in proportion.", "The states at the Fermi level are averaged over about 0.1 eV.", "A label such as Ni1 counts that element's sites, in the structure's order.", "The formation energy is relative to hcp Hf, ω-Zr (lower in r²SCAN than its usual form), ω-Ti (lower in r²SCAN than its usual form), ferromagnetic fcc Ni, fcc Pd (ferromagnetic in r²SCAN, unlike the real metal; the moments lower that metal by about 10 meV per Pd atom) and black As (not its usual form).", "Our list of phases has no other structure of this formula, so none was compared."], "structure": {"cell": {"a": 6.389, "b": 3.814, "c": 7.468, "beta": 91.13}, "sites": [["Hf", "1a", 0, 0, 0], ["Zr", "1b", 0.4419, 0.5, 0.4987], ["Ti", "1a", 0.5054, 0, 0.8645], ["Ni", "1a", 0.1136, 0, 0.633], ["Ni", "1b", 0.833, 0.5, 0.7387], ["Pd", "1a", 0.6072, 0, 0.2488], ["Pd", "1b", 0.3167, 0.5, 0.1231], ["As", "1a", 0.1787, 0, 0.3241], ["As", "1a", 0.7406, 0, 0.574], ["As", "1b", 0.2118, 0.5, 0.798], ["As", "1b", 0.7162, 0.5, 0.0411]], "relaxed_in": "r²SCAN", "before_relaxation": {"source": "a calculated one from the Open Quantum Materials Database", "space_group": "Pm", "cell": {"a": 6.377, "b": 3.834, "c": 7.523, "beta": 91.12}, "sites": [["Hf", "1a", 0, 0, 0], ["Zr", "1b", 0.4413, 0.5, 0.5013], ["Ti", "1a", 0.5058, 0, 0.867], ["Ni", "1a", 0.1153, 0, 0.6344], ["Ni", "1b", 0.8298, 0.5, 0.7424], ["Pd", "1a", 0.6117, 0, 0.2521], ["Pd", "1b", 0.3167, 0.5, 0.1268], ["As", "1a", 0.1749, 0, 0.3249], ["As", "1a", 0.7399, 0, 0.5768], ["As", "1b", 0.2131, 0.5, 0.8012], ["As", "1b", 0.7158, 0.5, 0.0454]]}}, "values": {"formation_energy_eV_per_atom": -0.814, "energy_above_hull_meV_per_atom": 29, "cohesive_energy_eV_per_atom": 4.97, "band_gap_eV": 0.0, "states_at_fermi_level_per_eV_per_atom": 0.15, "unenhanced_sommerfeld_coefficient_mJ_per_K2_per_mol_of_atoms": 0.35, "density_g_per_cm3": 8.65, "volume_Å3_per_atom": 16.54, "magnetic_order": "none", "formation_energy_with_spin_orbit_eV_per_atom": -0.812, "band_gap_with_spin_orbit_eV": 0.0, "states_at_fermi_level_with_spin_orbit_per_eV_per_atom": 0.15, "dimensions_of_bonding": 3, "is_polar": true, "nearest_neighbours_Å": {"Ni–As": 2.34, "Pd–As": 2.51, "Hf–As": 2.65, "Ti–As": 2.66, "Zr–As": 2.7}, "neighbours": {"Hf": "5 As (2 at 2.65, 1 at 2.66 and 2 at 2.80 Å), 3 Ni (1 at 2.85 and 2 at 2.92 Å), 3 Pd (2 at 2.92 and 1 at 3.15 Å) and 2 Ti at 3.30 and 3.40 Å [1 more As at 3.56 Å]", "Zr": "5 As (1 at 2.70, 2 at 2.75 and 2 at 2.84 Å), 3 Pd (2 at 2.88 and 1 at 2.90 Å), 3 Ni (2 at 3.02 and 1 at 3.05 Å) and 2 Ti at 3.35 Å", "Ti": "5 As (1 at 2.66, 2 at 2.67 and 2 at 2.71 Å), 3 Pd (1 at 2.93 and 2 at 2.98 Å), 3 Ni (2 at 3.00 and 1 at 3.01 Å), 2 Hf at 3.30 and 3.40 Å and 2 Zr at 3.35 Å", "Ni1": "4 As (3 at 2.35 and 1 at 2.41 Å), 2 Ni at 2.74 Å, 1 Hf at 2.85 Å, 1 Ti at 3.01 Å and 2 Zr at 3.02 Å [NiAs₄ tetrahedron, angles 91 to 118°]", "Ni2": "4 As (2 at 2.34, 1 at 2.39 and 1 at 2.45 Å), 2 Ni at 2.74 Å, 2 Hf at 2.92 Å, 2 Ti at 3.00 Å and 1 Zr at 3.05 Å [NiAs₄ tetrahedron, angles 99 to 115°]", "Pd1": "4 As (3 at 2.56 and 1 at 2.81 Å), 2 Pd at 2.81 Å, 2 Zr at 2.88 Å, 1 Ti at 2.93 Å and 1 Hf at 3.15 Å [PdAs₄ tetrahedron, angles 96 to 119°]", "Pd2": "4 As (1 at 2.51, 2 at 2.59 and 1 at 2.64 Å), 2 Pd at 2.81 Å, 1 Zr at 2.90 Å, 2 Hf at 2.92 Å and 2 Ti at 2.98 Å [PdAs₄ tetrahedron, angles 91 to 118°]", "As1": "1 Ni at 2.35 Å, 3 Pd (2 at 2.59 and 1 at 2.81 Å), 1 Hf at 2.66 Å and 2 Zr at 2.84 Å", "As2": "3 Ni (2 at 2.34 and 1 at 2.41 Å), 1 Pd at 2.56 Å, 1 Ti at 2.66 Å and 2 Zr at 2.75 Å", "As3": "3 Ni (2 at 2.35 and 1 at 2.45 Å), 1 Pd at 2.51 Å, 1 Zr at 2.70 Å, 2 Ti at 2.71 Å and 2 Hf at 2.80 Å", "As4": "1 Ni at 2.39 Å, 3 Pd (2 at 2.56 and 1 at 2.64 Å), 2 Hf at 2.65 Å and 2 Ti at 2.67 Å"}, "shortest_distances_of_other_pairs_Å": {"Hf–Hf": 3.81, "Zr–Zr": 3.81, "Ti–Ti": 3.81}, "lowest_mixture_of_other_formulas": [{"formula": "Ti3Ni4As4", "space_group": "Pm", "share_of_atoms": 0.333, "formation_energy_eV_per_atom": -0.76, "structure_is_from": "OQMD"}, {"formula": "Hf3Pd4As4", "space_group": "Pm", "share_of_atoms": 0.323, "formation_energy_eV_per_atom": -0.847, "structure_is_from": "OQMD"}, {"formula": "Zr2Ni3As3", "space_group": "Pnma", "share_of_atoms": 0.162, "formation_energy_eV_per_atom": -0.861, "structure_is_from": "OQMD"}, {"formula": "Zr3Pd4As4", "space_group": "Pm", "share_of_atoms": 0.153, "formation_energy_eV_per_atom": -0.934, "structure_is_from": "OQMD"}, {"formula": "ZrAs", "space_group": "P6_3/mmc", "share_of_atoms": 0.017, "formation_energy_eV_per_atom": -1.332, "structure_is_from": "the Materials Project"}, {"formula": "HfPd3", "space_group": "P6_3/mmc", "share_of_atoms": 0.011, "formation_energy_eV_per_atom": -0.881, "structure_is_from": "the Materials Project"}], "energy_above_that_mixture_meV_per_atom": 29}, "notes_on_the_results": {"notes": ["Through its 5 As, Hf shares edges with 2 Hf, 2 Ti, 3 Ni and 3 Pd, and corners with 4 Zr, 4 Ti, 3 Ni and 5 Pd. Through its 5 As, Zr shares edges with 2 Zr, 2 Ti, 3 Ni and 3 Pd, and corners with 4 Hf, 5 Ni and 3 Pd. Through its 5 As, Ti shares edges with 2 Hf, 2 Zr, 2 Ti, 3 Ni and 3 Pd, and corners with 4 Hf, 5 Ni and 3 Pd. Through its 4 As, Ni1 shares edges with 1 Hf, 2 Zr, 1 Ti and 2 Ni, and corners with 3 Hf, 2 Zr, 3 Ti, 2 Ni (Ni–As–Ni 109°) and 6 Pd. Through its 4 As, Ni2 shares edges with 2 Hf, 1 Zr, 2 Ti and 2 Ni, and corners with 3 Zr, 2 Ti, 2 Ni (Ni–As–Ni 109°) and 6 Pd. Through its 4 As, Pd1 shares edges with 1 Hf, 2 Zr, 1 Ti and 2 Pd, and corners with 3 Hf, 3 Ti, 6 Ni and 2 Pd (Pd–As–Pd 96°). Through its 4 As, Pd2 shares edges with 2 Hf, 1 Zr, 2 Ti and 2 Pd, and corners with 2 Hf, 3 Zr, 6 Ni and 2 Pd (Pd–As–Pd 95°).", "No lower state came from starting with parallel or opposed spins.", "It has no gap, as the valence and conduction bands overlap, by at least 0.41 eV.", "With spin–orbit coupling it has no gap, as the valence and conduction bands overlap by at least 0.40 eV. Without it there is none, as they overlap by at least 0.41 eV. The two overlaps come from different k-points, so a change in them needn't all be the coupling's."]}, "run_times": {"relaxation_and_ground_state": ["The learned potential PET-OMat, first guess at the structure, which DFT may not use (11 atoms): 13 s on 4 vCPUs (AMD EPYC).", "r²SCAN single point, 4 runs (11 atoms): from 32 s (192 k-points, light settings) to 54 s (54 k-points, spin-polarised) on 4 vCPUs (Intel Xeon), summing to 2.8 min.", "r²SCAN single point, 8 runs: from 14 s (11 atoms, 192 k-points, spin-polarised, light settings) to 62 s (22 atoms, 96 k-points, spin-polarised, light settings) on 16 vCPUs, summing to 5.5 min.", "r²SCAN relaxation (11 atoms, 210 k-points, 7 steps): 29 s on 16 vCPUs (Intel Xeon).", "r²SCAN single point with band energies, 3 runs (11 atoms, 240 k-points): from 17 s (bands at 25 k-points) to 2.1 min (bands at 1,148 k-points) on 16 vCPUs (Intel Xeon), summing to 3.1 min.", "r²SCAN single point with band energies (11 atoms, 240 k-points, bands at 15 k-points): 70 s on 4 vCPUs (Intel Xeon).", "r²SCAN single point with density of states (11 atoms, 96 k-points, 768-point k-mesh for the density of states): 26 s on 16 vCPUs (Intel Xeon).", "r²SCAN+SOC single point with density of states (11 atoms, 96 k-points, 768-point k-mesh for the density of states): 2.1 min on 16 vCPUs (Intel Xeon).", "r²SCAN+SOC single point with band energies (11 atoms, 96 k-points, bands at 16 k-points): 71 s on 16 vCPUs (Intel Xeon).", "Together these used 3.7 vCPU-hours."]}}